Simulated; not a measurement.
{"formula": "TlV(SO4)2", "space_group": "P-3", "property": "band gap", "method": {"name": "HSE06, without phonons or spin–orbit coupling, but for the values that name the coupling", "program": "dft", "known_error": "In our tests on seven magnetic oxides of Ti or V, HSE06's gap was 0.9 to 2.2 eV wider than the measured one."}, "notes": ["The least direct gap is taken within one spin.", "Excitations within a partly filled d shell can absorb light far below this gap.", "That is with the moments along c, and is only an estimate, since a magnet's band edges may be other states in the two methods.", "The remaining notes are on the crystal's structure and ground state.", "r²SCAN+U can choose the wrong magnetic order, or give one to a crystal that really has none."], "caution": "The crystal's structure or ground state is in some doubt; see the notes after the results.", "values": {"band_gap_eV": 3.28, "gap_type": "indirect", "valence_top_at": "M", "conduction_bottom_at": "A", "least_direct_gap_eV": 3.44, "least_direct_gap_at": "M", "band_gap_with_spin_orbit_eV": 3.28, "sizes_of_the_largest_moments_within_atomic_spheres_μB": {"V": 1.58}}, "structure": {"cell": {"a": 4.844, "c": 8.366}, "sites": [["Tl", "1a", 0, 0, 0], ["V", "1b", 0, 0, 0.5], ["S", "2d", "1/3", "2/3", 0.2975], ["O", "2d", "1/3", "2/3", 0.1236], ["O", "6g", 0.065, 0.3607, 0.3576]], "relaxed_in": "r²SCAN+U (U = 1 eV on V)", "starting_structure": "a calculated one from the Alexandria database"}, "ground_state": {"method": "r²SCAN+U", "program": "dft", "energy_above_hull_meV_per_atom": 0, "band_gap_eV": 1.61, "band_gap_with_spin_orbit_eV": 1.61, "magnetic_order": "ferromagnetic", "kind_of_order_is_decided_in_this_method": false}, "notes_on_the_results": {"notes": ["Both edges belong to the majority spin.", "Spin–orbit coupling doesn't change the gap in r²SCAN+U on this structure, and so is taken not to change HSE06's.", "The remaining notes are on the crystal's structure and ground state.", "The magnetic order is undecided, since the lowest states are too close to rank with confidence."]}, "run_times": {"this_property": ["HSE06 single point with band energies (12 atoms, 48 k-points, bands at 3 k-points, spin-polarised): 32 s on 16 vCPUs (Intel Xeon)."]}}